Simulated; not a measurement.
{"formula": "Mn2Co2RhIrAl2", "space_group": "P-4m2", "property": "optical response and colour of a metal", "method": {"name": "r²SCAN", "program": "dft", "known_error": "In our tests on 21 metals, its reflectance near 633 nm missed the measured one by 4 percentage points in the median, but by 19 to 28 in copper, TiN and AuAl₂, and in an earlier test by 38 in VN."}, "notes": ["The spectrum is that of independent particles, without local fields or spin–orbit coupling. The free electrons' damping isn't calculated, but taken as 0.1 eV. The transitions between bands are smeared by 0.1 eV, and their lifetimes, which would smooth peaks and dips, are left out.", "A reflectance is a flat surface's at normal incidence, and the colour is that of its mirror reflection in daylight. They and ε are means over polarisations. The film is free-standing and has that mean ε, and the sunlight is AM1.5G. The sphere is far smaller than the wavelength, and a value for a range is a mean over photon energy.", "These are the figures of the magnetic order that is given, and can change much with that order. The plasma energy and colour can be far off if the moments are false.", "The lowest plasmon is taken as the first energy at which ε₁ rises through zero with an ε₂ under 2, or under 5 if that zero is sharp. The strongest peak of energy loss can lie far higher. Over 8 eV ε₁ often grazes zero, so the plasmon can be many eV wide, and another zero could have counted. Its energy hasn't been tested against measurement.", "The remaining notes are on the crystal's structure and ground state.", "r²SCAN puts the magnetic metals Cr, Fe and Co too low in energy beside many of their compounds, so one that has been made can seem unstable, most of all where that element is among its competing phases.", "r²SCAN can give a metal moments that are too large, or that the real one lacks, and can choose the wrong order."], "values": {"unscreened_plasma_energy_of_free_electrons_eV": 2.33, "polarisation_of_plasmon_and_onset": "none, as they are those of the mean ε", "lowest_plasmon_eV": 18.12, "interband_onset_eV": null, "reflectance_percent": {"450 nm": 50, "550 nm": 49, "633 nm": 47, "650 nm": 47}, "permittivity_at_633_nm": {"ε1": 11, "ε2": 18}, "interband_ε2": {"0.5 eV": 63, "0.75 eV": 33, "1 eV": 19, "1.25 eV": 21, "1.5 eV": 18, "2 eV": 18, "3 eV": 21, "5 eV": 9.1}, "colour_CIELAB": {"L*": 75, "a*": -1, "b*": -2, "C*": 2}, "sunlight_absorbed_by_an_opaque_piece_percent": 49, "daylight_through_a_10_nm_film_percent": 22, "width_of_hyperbolic_range_eV": 0.0, "absorption_of_a_small_sphere_in_water_um2_per_um3": {"400 to 700 nm": 9.4, "700 to 1350 nm": 5.0}, "mean_interband_ε2_from_800_to_2500_nm": 27}, "structure": {"cell": {"a": 4.152, "c": 5.868}, "sites": [["Mn", "2g", 0, 0.5, 0.2502], ["Co", "1a", 0, 0, 0], ["Co", "1c", 0.5, 0.5, 0.5], ["Rh", "1b", 0.5, 0.5, 0], ["Ir", "1d", 0, 0, 0.5], ["Al", "2g", 0, 0.5, 0.7524]], "relaxed_in": "r²SCAN", "starting_structure": "a calculated one from the Open Quantum Materials Database"}, "ground_state": {"method": "r²SCAN", "program": "dft", "energy_above_hull_meV_per_atom": 74, "magnetic_order": "ferromagnetic"}, "notes_on_the_results": {"notes": ["The free electrons' plasma energy is 2.33 eV (2.3 across c and 2.4 along c). The mean ε₁ first rises through zero at 0.24 eV, but with an ε₂ of 93 that is too damped to count as a plasmon. The lowest zero that is sharp, or has little loss, is the plasmon at 18.12 eV.", "Up to 8 eV, the mean ε₂ of the transitions between bands has a local peak of 23 at 3.2 eV. It is already over 1 at 0.3 eV, the lowest energy that is looked at, so no onset is given. A clear window, in which it stays under 1 just above the plasmon, is looked for only where the plasmon lies under 5 eV.", "The absorption of a small sphere of it in water has no strong, clear peak between 0.5 and 5 eV, but rises to 55 μm² per μm³ by 5 eV. The sphere's plasmon needs ε₁ near −3.5 and a small ε₂.", "From 6.59 eV to 6.65 eV, ε₁ is negative for one polarisation and positive for another, and that is the widest of several such stretches. But to count as hyperbolic it has to be larger in size than ε₂ in both, and no such range is 0.05 eV wide. Within that stretch it comes nearest at 6.62 eV, where ε is −0.12 + 5.3i across c and 0.13 + 5.3i along c."]}, "run_times": {"this_property": ["r²SCAN single point with independent-particle optics (8 atoms, 864 k-points, 123 bands, k·p interpolation between the k-points, spin-polarised): 8.4 min on 4 vCPUs (Intel Xeon)."]}}